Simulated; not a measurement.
{"material": "Pt₂Ge on β-Ga₂O₃(100)", "family": "contacts to zinc oxide and gallium oxide", "design": {"semiconductor": "beta-Ga2O3", "face": "(100)", "contact": "Pt2Ge"}, "name": "Pt₂Ge on β-Ga₂O₃(100)", "semiconductor": "beta-Ga2O3", "semiconductor_face": "(100)", "contact": "Pt2Ge", "contact_structure": "Fe₂P type", "contact_space_group": "P-62m", "spin": "none, so any magnetic order is left out", "terminating_element": null, "segregated_element": null, "method": "Periodic cells of alternating semiconductor and contact, each with two interfaces and its own orientation of the contact, which takes the strain. The learned potential PET-MAD chose each cell's endings and arrangement. The DFT code then relaxed all but the semiconductor's middle in r²SCAN (PAW, 480 eV). A barrier joins r²SCAN's Fermi level to the bulk's HSE06 band edges through the electrostatic potential in that middle. It and the interface energy are means of the cell's two interfaces. The interface energy is against the bulk semiconductor and the strained contact, whose strain energy is the learned potential's, at the chemical potentials given, which are in the middle of any range that is left free, and against the pure element for any added atoms. That with no reservoir has each cell at the potentials that favour it least, of those that the two crystals allow. A relaxation has settled once its forces are under 0.12 eV/Å and the next step promises under 0.03 eV, or once they are under 0.35 eV/Å and two steps have gained under 0.03 eV.", "check_against_measurements": {"summary": "This method failed its comparison with measurements on such contacts. Against published electron barriers of 28 contacts on ZnO and β-Ga₂O₃, it was 0.57 eV off (root mean square), and 0.28 eV too low on average. The difference between two contacts was 0.75 eV off, which is worse than the 0.25 eV of predicting none, as it makes barriers vary with the metal far more than measured ones do. Compounds and interface energies are unchecked. That comparison came before the search was made to favour stoichiometric faces, and a rerun of most of its cases was still worse than predicting none. The calculated gaps of ZnO and β-Ga₂O₃ are only 2.50 and 4.19 eV, against a measured 3.35 (as quoted in Allen's thesis, University of Canterbury, 2008) and 4.88 (as quoted by Mock et al., Physical Review B 96, 245205, 2017), so hole barriers are probably too low. So these values are this method's, and aren't known to be a real contact's.", "properties": {}}, "notes": ["with one cell, the barrier is that of the arrangement found, and another search could give a different one", "every interface is clean and at 0 K; the search lets the outer 3 to 4 Å of each crystal mix, which for a reactive metal can take up most or all of the contact, as that may be only 11 Å thick", "the search is short and can miss the lowest arrangement, and the barriers have no image lowering or band bending", "the k-mesh is shifted to leave out the zone's centre, so states at a band's very edge aren't sampled; a negative barrier means that the Fermi level lies in the band, and its size is rough", "in choosing the cells, any more or less O than a stoichiometric face has was priced at whichever end of the semiconductor's range of chemical potentials favours it least"], "caution": "Some of these results are doubtful; see the notes after them.", "electron_barrier_eV": 0.83, "hole_barrier_eV": 3.36, "hse06_band_gap_eV": 4.19, "interface_energy_J_per_m2": 1.61, "interface_energy_with_no_reservoir_J_per_m2": 1.79, "values_are": "means over the cells", "cells_without_a_result": 0, "barrier_standard_error_eV": 0.27, "barrier_standard_error_is": "from the 0.27 eV by which such a contact's cells usually scatter", "chemical_potentials_against_the_elements_eV": {"Ga": -2.61, "O": -1.74, "Pt": -0.27, "Ge": -0.54}, "cells": [{"contact_face": "(10-10)", "contact_strains_percent": [3.8, -5.3], "area_angstrom2": 70.6, "formula": "Ga64Ge25O96Pt44", "electron_barrier_eV": 0.83, "hole_barrier_eV": 3.36, "interface_energy_J_per_m2": 1.61, "k_mesh": [4, 4, 1], "largest_force_eV_per_angstrom": 0.053, "relaxation_settled": true, "thickest_mixed_layer_angstrom": 0.0, "contact_atoms": 69, "contact_atoms_over_3.6_angstrom_from_the_semiconductors": 52, "structure_from_the_learned_potential": {"lattice_angstrom": [[3.038, 5.808, 0.0], [-9.115, 5.808, 0.0], [1.918, -3.211, 40.999]], "species": ["Ge", "Pt", "Pt", "Ge", "Ge", "Pt", "Pt", "Ge", "Pt", "Pt", "Pt", "Ge", "Pt", "Pt", "Ge", "Pt", "Pt", "Ge", "O", "O", "Ga", "O", "O", "O", "Ga", "O", "O", "O", "Ga", "Ga", "Ga", "Ga", "Ga", "Ga", "O", "O", "O", "O", "O", "O", "O", "O", "Ga", "Ga", "Ga", "Ga", "Ga", "Ga", "Ga", "Ga", "O", "O", "O", "O", "O", "O", "O", "O", "O", "O", "O", "O", "O", "O", "O", "O", "Ga", "Ga", "Ga", "Ga", "Ga", "Ga", "Ga", "Ga", "O", "O", "O", "O", "O", "O", "O", "O", "Ga", "Ga", "Ga", "Ga", "Ga", "Ga", "Ga", "Ga", "O", "O", "O", "O", "O", "O", "O", "O", "O", "O", "O", "O", "O", "O", "O", "O", "Ga", "Ga", "Ga", "Ga", "Ga", "Ga", "Ga", "Ga", "O", "O", "O", "O", "O", "O", "O", "O", "Ga", "Ga", "Ga", "Ga", "Ga", "Ga", "Ga", "Ga", "O", "O", "O", "O", "O", "O", "O", "O", "O", "O", "O", "O", "O", "O", "O", "O", "Ga", "Ga", "Ga", "Ga", "Ga", "Ga", "Ga", "Ga", "O", "O", "O", "O", "O", "O", "O", "O", "Ga", "Ga", "Ga", "Ga", "Ga", "Ga", "O", "Ga", "O", "Ga", "O", "O", "O", "O", "O", "O", "Pt", "Pt", "Pt", "Pt", "Ge", "Pt", "Ge", "Pt", "Ge", "Pt", "Pt", "Ge", "Ge", "Pt", "Ge", "Pt", "Pt", "Pt", "Pt", "Pt", "Pt", "Ge", "Ge", "Ge", "Pt", "Pt", "Pt", "Ge", "Ge", "Ge", "Pt", "Pt", "Pt", "Pt", "Pt", "Pt", "Ge", "Ge", "Ge", "Pt", "Pt", "Pt", "Pt", "Pt", "Pt", "Pt", "Pt", "Pt", "Ge", "Ge", "Ge"], "cartesian_positions_angstrom": [[-3.978, 9.588, -16.132], [-0.082, 1.899, -16.242], [-3.191, 3.702, -16.232], [-1.284, 7.346, -15.986], [1.769, 5.535, -15.914], [-4.157, 6.308, -15.875], [-6.9, 6.244, -15.458], [-7.619, 8.252, -14.394], [-5.373, 4.345, -14.25], [-5.194, 8.327, -14.38], [-0.309, 5.938, -14.102], [-2.686, 5.051, -14.128], [-2.583, 7.478, -13.911], [2.124, 4.717, -13.61], [-7.579, 4.603, -13.254], [-0.481, 3.32, -13.533], [-3.192, 2.823, -13.483], [-1.393, 1.203, -12.907], [-1.424, 1.45, -11.021], [-7.555, 7.448, -11.074], [-3.149, 3.05, -10.924], [-4.528, 10.092, -11.152], [-4.562, 7.52, -10.977], [-1.592, 7.473, -10.95], [0.042, 2.986, -10.9], [1.622, 4.189, -10.966], [-4.664, 4.276, -10.931], [-1.526, 4.195, -10.877], [-3.034, 8.734, -10.721], [-6.083, 8.669, -10.723], [-7.581, 5.884, -10.081], [-1.526, 5.856, -10.04], [-4.572, 5.888, -10.024], [1.555, 5.732, -9.933], [0.002, 5.848, -9.011], [-3.051, 5.892, -9.011], [-6.1, 5.899, -9.009], [0.068, 0.007, -8.992], [-3.05, 2.873, -8.974], [0.024, 2.857, -8.96], [-3.074, 8.765, -8.838], [-6.064, 8.733, -8.845], [-1.522, 2.924, -7.932], [-4.535, 2.929, -7.868], [1.494, 2.92, -7.836], [-4.565, 8.75, -7.763], [-3.031, 5.74, -7.05], [-0.009, 5.754, -7.044], [-6.074, 5.745, -7.037], [-6.073, 11.567, -7.023], [-1.517, 4.527, -7.043], [1.514, 4.552, -7.022], [-4.551, 4.543, -7.01], [-4.557, 10.361, -6.927], [-1.513, 1.35, -6.923], [-1.514, 7.15, -6.903], [-7.599, 7.151, -6.88], [-4.563, 7.137, -6.876], [-3.025, 5.956, -5.07], [0.001, 5.958, -5.072], [-6.073, 5.963, -5.057], [-0.015, 0.159, -5.055], [-3.038, 8.578, -4.931], [-3.038, 2.77, -4.931], [-6.076, 8.578, -4.931], [0.0, 2.77, -4.931], [-1.519, 7.369, -4.864], [-1.519, 1.561, -4.864], [-4.557, 7.369, -4.864], [-7.596, 7.369, -4.864], [-3.038, 4.38, -4.054], [0.0, 4.38, -4.054], [-6.076, 4.38, -4.054], [-6.076, 10.188, -4.054], [-1.519, 4.423, -3.02], [1.519, 4.423, -3.02], [-4.557, 4.423, -3.02], [-4.557, 10.231, -3.02], [-1.519, 7.234, -2.931], [-1.519, 1.426, -2.931], [-4.557, 7.234, -2.931], [-7.596, 7.234, -2.931], [0.0, 7.276, -1.897], [0.0, 1.469, -1.897], [-3.038, 7.276, -1.897], [-6.076, 7.276, -1.897], [-1.519, 4.288, -1.087], [1.519, 4.288, -1.087], [-4.557, 4.288, -1.087], [-4.557, 10.096, -1.087], [0.0, 3.079, -1.02], [-6.076, 8.886, -1.02], [-3.038, 3.079, -1.02], [-3.038, 8.886, -1.02], [0.0, 5.69, -0.913], [-6.076, 11.498, -0.913], [-3.038, 5.69, -0.913], [-6.076, 5.69, -0.913], [-1.519, 4.504, 0.913], [1.519, 4.504, 0.913], [-4.557, 4.504, 0.913], [-4.557, 10.312, 0.913], [-1.519, 7.116, 1.02], [-1.519, 1.308, 1.02], [-4.557, 7.116, 1.02], [-7.596, 7.116, 1.02], [0.0, 5.907, 1.087], [0.0, 0.099, 1.087], [-3.038, 5.907, 1.087], [-6.076, 5.907, 1.087], [-1.519, 2.918, 1.897], [1.519, 2.918, 1.897], [-4.557, 2.918, 1.897], [-4.557, 8.726, 1.897], [0.0, 2.961, 2.931], [-6.076, 8.769, 2.931], [-3.038, 2.961, 2.931], [-3.038, 8.769, 2.931], [0.0, 5.772, 3.02], [-6.076, 11.58, 3.02], [-3.038, 5.772, 3.02], [-6.076, 5.772, 3.02], [1.519, 5.814, 4.054], [-7.596, 5.814, 4.054], [-1.519, 5.814, 4.054], [-4.557, 5.814, 4.054], [0.0, 2.826, 4.864], [-6.076, 8.634, 4.864], [-3.038, 2.826, 4.864], [-3.038, 8.634, 4.864], [-7.596, 7.424, 4.931], [-4.557, 7.424, 4.931], [-1.519, 1.616, 4.931], [-1.519, 7.424, 4.931], [1.51, 4.234, 5.059], [-4.551, 10.037, 5.054], [-1.524, 4.233, 5.066], [-4.551, 4.231, 5.061], [-6.074, 8.86, 6.87], [-0.006, 3.051, 6.881], [-3.025, 8.843, 6.896], [-3.048, 3.036, 6.909], [-6.07, 5.634, 6.965], [-6.08, 11.445, 6.97], [-3.032, 5.643, 7.008], [-0.016, 5.658, 7.022], [-4.553, 10.244, 7.031], [1.505, 4.454, 7.036], [-4.551, 4.433, 7.05], [-1.524, 4.438, 7.056], [-6.069, 7.259, 7.782], [-0.015, 1.448, 7.8], [-2.999, 7.256, 7.859], [-0.023, 7.268, 7.899], [-4.561, 7.293, 8.841], [-7.594, 7.272, 8.821], [-1.502, 1.475, 8.884], [-1.528, 7.304, 8.977], [-4.547, 10.144, 8.996], [1.52, 4.306, 8.995], [-4.567, 4.349, 9.035], [-1.528, 4.321, 9.031], [-6.074, 10.168, 10.017], [-6.086, 4.325, 10.039], [0.005, 4.316, 10.031], [-3.044, 4.356, 10.075], [-4.557, 7.279, 10.72], [-7.624, 7.311, 10.703], [-6.081, 8.527, 10.914], [-1.512, 1.481, 10.796], [-6.106, 5.976, 10.973], [-1.503, 7.254, 10.958], [0.052, 5.931, 10.96], [0.037, 0.175, 10.945], [-3.088, 6.001, 10.97], [-3.012, 2.736, 11.004], [-3.1, 8.583, 11.071], [0.013, 2.729, 11.023], [-6.184, 6.334, 13.126], [-5.547, 10.769, 13.433], [1.017, 5.87, 13.277], [-1.507, 7.01, 13.636], [-6.77, 8.701, 13.894], [-3.144, 9.279, 13.46], [-0.957, 4.651, 13.912], [-2.196, 2.62, 14.158], [-3.965, 6.97, 13.942], [0.332, 3.069, 15.339], [-2.9, 5.171, 15.456], [-4.407, 3.211, 15.137], [-7.014, 4.834, 15.293], [-5.817, 7.08, 15.65], [-0.66, 0.753, 15.094], [-1.528, 7.352, 16.976], [-4.699, 9.279, 17.191], [1.351, 5.458, 17.032], [-5.127, 4.519, 17.191], [-8.192, 6.447, 17.109], [-1.972, 2.573, 17.104], [-3.91, 6.811, 17.247], [-7.099, 8.805, 17.216], [-0.982, 4.835, 17.207], [-2.909, 4.984, 18.83], [-5.987, 6.948, 18.795], [0.142, 3.003, 18.898], [-3.661, 2.655, 19.026], [-6.823, 4.675, 19.185], [-0.776, 0.754, 19.087], [-3.362, 7.941, 19.454], [-6.382, 9.887, 19.515], [-0.296, 5.954, 19.47], [-4.852, 5.282, 20.872], [-7.814, 7.178, 20.95], [-1.764, 3.417, 20.922], [-2.35, 5.954, 21.071], [-5.323, 7.8, 21.137], [0.775, 3.884, 21.186], [-1.408, 8.21, 21.387], [-4.4, 10.05, 21.551], [1.744, 6.152, 21.478], [-3.122, 4.878, 23.142], [-6.081, 6.681, 23.228], [-0.095, 2.684, 23.186], [-3.513, 7.744, 23.326], [-6.603, 9.633, 23.339], [-0.485, 5.644, 23.111], [-5.409, 4.141, 23.149], [-8.468, 6.077, 23.193], [-2.559, 2.115, 22.95]]}, "structure_relaxed_in_r2scan": {"lattice_angstrom": [[3.038, 5.808, 0.0], [-9.115, 5.808, 0.0], [1.89, -3.225, 41.031]], "species": ["Ge", "Pt", "Pt", "Ge", "Ge", "Pt", "Pt", "Ge", "Pt", "Pt", "Pt", "Ge", "Pt", "Pt", "Ge", "Pt", "Pt", "Ge", "O", "O", "Ga", "O", "O", "O", "Ga", "O", "O", "O", "Ga", "Ga", "Ga", "Ga", "Ga", "Ga", "O", "O", "O", "O", "O", "O", "O", "O", "Ga", "Ga", "Ga", "Ga", "Ga", "Ga", "Ga", "Ga", "O", "O", "O", "O", "O", "O", "O", "O", "O", "O", "O", "O", "O", "O", "O", "O", "Ga", "Ga", "Ga", "Ga", "Ga", "Ga", "Ga", "Ga", "O", "O", "O", "O", "O", "O", "O", "O", "Ga", "Ga", "Ga", "Ga", "Ga", "Ga", "Ga", "Ga", "O", "O", "O", "O", "O", "O", "O", "O", "O", "O", "O", "O", "O", "O", "O", "O", "Ga", "Ga", "Ga", "Ga", "Ga", "Ga", "Ga", "Ga", "O", "O", "O", "O", "O", "O", "O", "O", "Ga", "Ga", "Ga", "Ga", "Ga", "Ga", "Ga", "Ga", "O", "O", "O", "O", "O", "O", "O", "O", "O", "O", "O", "O", "O", "O", "O", "O", "Ga", "Ga", "Ga", "Ga", "Ga", "Ga", "Ga", "Ga", "O", "O", "O", "O", "O", "O", "O", "O", "Ga", "Ga", "Ga", "Ga", "Ga", "Ga", "O", "Ga", "O", "Ga", "O", "O", "O", "O", "O", "O", "Pt", "Pt", "Pt", "Pt", "Ge", "Pt", "Ge", "Pt", "Ge", "Pt", "Pt", "Ge", "Ge", "Pt", "Ge", "Pt", "Pt", "Pt", "Pt", "Pt", "Pt", "Ge", "Ge", "Ge", "Pt", "Pt", "Pt", "Ge", "Ge", "Ge", "Pt", "Pt", "Pt", "Pt", "Pt", "Pt", "Ge", "Ge", "Ge", "Pt", "Pt", "Pt", "Pt", "Pt", "Pt", "Pt", "Pt", "Pt", "Ge", "Ge", "Ge"], "cartesian_positions_angstrom": [[-4.087, 9.524, -16.191], [-0.1, 1.828, -16.358], [-3.188, 3.721, -16.24], [-1.252, 7.363, -15.994], [1.753, 5.495, -15.99], [-4.156, 6.368, -15.825], [-6.892, 6.208, -15.49], [-7.676, 8.282, -14.56], [-5.331, 4.301, -14.326], [-5.222, 8.344, -14.347], [-0.341, 5.95, -14.108], [-2.746, 5.082, -14.122], [-2.546, 7.514, -13.889], [2.096, 4.724, -13.647], [-7.598, 4.745, -13.471], [-0.439, 3.358, -13.476], [-3.152, 2.82, -13.486], [-1.339, 1.217, -12.925], [-1.42, 1.44, -11.036], [-7.54, 7.462, -10.998], [-3.156, 3.061, -10.927], [-4.555, 10.06, -11.007], [-4.562, 7.511, -10.949], [-1.599, 7.489, -10.917], [0.06, 2.984, -10.908], [1.623, 4.196, -10.942], [-4.669, 4.274, -10.892], [-1.529, 4.187, -10.84], [-3.058, 8.757, -10.701], [-6.057, 8.703, -10.702], [-7.584, 5.875, -10.049], [-1.53, 5.861, -10.034], [-4.577, 5.894, -10.02], [1.552, 5.743, -9.938], [0.002, 5.853, -8.992], [-3.054, 5.883, -8.986], [-6.094, 5.896, -8.969], [0.048, 0.03, -8.957], [-3.049, 2.878, -8.95], [0.022, 2.873, -8.939], [-3.069, 8.75, -8.802], [-6.064, 8.735, -8.807], [-1.52, 2.932, -7.931], [-4.53, 2.931, -7.86], [1.491, 2.926, -7.832], [-4.563, 8.756, -7.75], [-3.03, 5.739, -7.049], [-0.007, 5.755, -7.044], [-6.072, 5.744, -7.033], [-6.077, 11.567, -7.021], [-1.516, 4.528, -7.01], [1.509, 4.55, -6.981], [-4.547, 4.538, -6.971], [-4.557, 10.365, -6.895], [-1.517, 1.357, -6.895], [-1.511, 7.149, -6.877], [-7.603, 7.154, -6.855], [-4.559, 7.138, -6.848], [-3.025, 5.964, -5.043], [0.0, 5.966, -5.044], [-6.073, 5.97, -5.03], [-0.016, 0.165, -5.03], [-3.038, 8.578, -4.931], [-3.038, 2.77, -4.931], [-6.076, 8.578, -4.931], [0.0, 2.77, -4.931], [-1.519, 7.369, -4.864], [-1.519, 1.561, -4.864], [-4.557, 7.369, -4.864], [-7.596, 7.369, -4.864], [-3.038, 4.38, -4.054], [0.0, 4.38, -4.054], [-6.076, 4.38, -4.054], [-6.076, 10.188, -4.054], [-1.519, 4.423, -3.02], [1.519, 4.423, -3.02], [-4.557, 4.423, -3.02], [-4.557, 10.231, -3.02], [-1.519, 7.234, -2.931], [-1.519, 1.426, -2.931], [-4.557, 7.234, -2.931], [-7.596, 7.234, -2.931], [0.0, 7.276, -1.897], [0.0, 1.469, -1.897], [-3.038, 7.276, -1.897], [-6.076, 7.276, -1.897], [-1.519, 4.288, -1.087], [1.519, 4.288, -1.087], [-4.557, 4.288, -1.087], [-4.557, 10.096, -1.087], [0.0, 3.079, -1.02], [-6.076, 8.886, -1.02], [-3.038, 3.079, -1.02], [-3.038, 8.886, -1.02], [0.0, 5.69, -0.913], [-6.076, 11.498, -0.913], [-3.038, 5.69, -0.913], [-6.076, 5.69, -0.913], [-1.519, 4.504, 0.913], [1.519, 4.504, 0.913], [-4.557, 4.504, 0.913], [-4.557, 10.312, 0.913], [-1.519, 7.116, 1.02], [-1.519, 1.308, 1.02], [-4.557, 7.116, 1.02], [-7.596, 7.116, 1.02], [0.0, 5.907, 1.087], [0.0, 0.099, 1.087], [-3.038, 5.907, 1.087], [-6.076, 5.907, 1.087], [-1.519, 2.918, 1.897], [1.519, 2.918, 1.897], [-4.557, 2.918, 1.897], [-4.557, 8.726, 1.897], [0.0, 2.961, 2.931], [-6.076, 8.769, 2.931], [-3.038, 2.961, 2.931], [-3.038, 8.769, 2.931], [0.0, 5.772, 3.02], [-6.076, 11.58, 3.02], [-3.038, 5.772, 3.02], [-6.076, 5.772, 3.02], [1.519, 5.814, 4.054], [-7.596, 5.814, 4.054], [-1.519, 5.814, 4.054], [-4.557, 5.814, 4.054], [0.0, 2.826, 4.864], [-6.076, 8.634, 4.864], [-3.038, 2.826, 4.864], [-3.038, 8.634, 4.864], [-7.596, 7.424, 4.931], [-4.557, 7.424, 4.931], [-1.519, 1.616, 4.931], [-1.519, 7.424, 4.931], [1.511, 4.228, 5.036], [-4.552, 10.031, 5.03], [-1.522, 4.227, 5.042], [-4.548, 4.224, 5.036], [-6.071, 8.867, 6.849], [-0.003, 3.058, 6.86], [-3.024, 8.851, 6.871], [-3.044, 3.042, 6.886], [-6.064, 5.642, 6.93], [-6.075, 11.454, 6.938], [-3.029, 5.652, 6.971], [-0.01, 5.668, 6.994], [-4.548, 10.252, 7.026], [1.51, 4.463, 7.035], [-4.545, 4.438, 7.048], [-1.521, 4.447, 7.055], [-6.066, 7.261, 7.771], [-0.013, 1.452, 7.794], [-2.996, 7.258, 7.851], [-0.018, 7.271, 7.902], [-4.558, 7.301, 8.813], [-7.588, 7.276, 8.794], [-1.496, 1.48, 8.866], [-1.528, 7.315, 8.95], [-4.54, 10.162, 8.967], [1.525, 4.322, 8.972], [-4.558, 4.362, 9.006], [-1.526, 4.335, 9.002], [-6.066, 10.18, 9.998], [-6.078, 4.343, 10.024], [0.005, 4.331, 10.02], [-3.039, 4.37, 10.069], [-4.549, 7.297, 10.703], [-7.61, 7.319, 10.688], [-6.075, 8.538, 10.867], [-1.513, 1.476, 10.798], [-6.089, 5.997, 10.933], [-1.499, 7.267, 10.968], [0.045, 5.956, 10.902], [0.054, 0.185, 10.915], [-3.088, 6.022, 10.928], [-3.003, 2.745, 10.964], [-3.097, 8.596, 11.026], [0.021, 2.729, 10.978], [-6.187, 6.299, 13.146], [-5.575, 10.864, 13.427], [1.003, 5.933, 13.341], [-1.527, 7.098, 13.662], [-6.791, 8.767, 13.867], [-3.147, 9.356, 13.483], [-1.003, 4.715, 13.945], [-2.234, 2.667, 14.184], [-3.989, 7.048, 13.94], [0.337, 3.16, 15.347], [-2.927, 5.247, 15.462], [-4.425, 3.29, 15.188], [-7.052, 4.918, 15.314], [-5.814, 7.236, 15.607], [-0.63, 0.844, 15.126], [-1.564, 7.422, 17.009], [-4.682, 9.33, 17.21], [1.388, 5.47, 17.018], [-5.144, 4.643, 17.17], [-8.152, 6.513, 17.095], [-1.967, 2.631, 17.085], [-3.941, 6.865, 17.245], [-7.083, 8.836, 17.235], [-0.974, 4.892, 17.16], [-2.926, 4.908, 18.846], [-6.002, 6.868, 18.881], [0.124, 2.917, 18.922], [-3.656, 2.604, 19.071], [-6.835, 4.605, 19.24], [-0.777, 0.682, 19.116], [-3.368, 7.863, 19.458], [-6.398, 9.806, 19.509], [-0.287, 5.928, 19.378], [-4.868, 5.09, 20.876], [-7.903, 7.009, 20.957], [-1.81, 3.171, 20.888], [-2.292, 5.75, 21.052], [-5.333, 7.661, 21.158], [0.738, 3.733, 21.191], [-1.401, 7.974, 21.395], [-4.437, 9.903, 21.556], [1.679, 5.961, 21.454], [-3.111, 4.746, 23.101], [-6.105, 6.571, 23.225], [-0.137, 2.7, 23.242], [-3.544, 7.658, 23.272], [-6.646, 9.6, 23.308], [-0.5, 5.659, 23.167], [-5.405, 4.039, 23.15], [-8.506, 6.088, 23.238], [-2.569, 2.108, 23.029]]}}], "notes_on_the_results": {"notes": ["the search could add or remove atoms at the chemical potentials given, as if from a reservoir, and the interface energy includes what that gained; had the two crystals been their only source, with pure elements left over, the same cells would give 1.79 J/m², or less if those elements reacted in turn", "the valence edge is the highest level on the k-mesh, without spin–orbit coupling, so the gap and the hole barrier may be a little over this method's converged values"]}, "run_times": ["structure search with the learned potential PET-MAD (229 atoms): 1,310 s on 16 vCPUs (AMD EPYC).", "r²SCAN relaxation (229 atoms): 688 s on 16 vCPUs (AMD EPYC).", "r²SCAN single point (229 atoms): 944 s on 60 vCPUs (AMD EPYC)."]}